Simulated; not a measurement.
{"film": "amorphous In–Zn oxide (In:Zn = 1:5)", "defect": "an oxygen vacancy", "method": "Plane-wave PAW DFT in VASP 6.6.1, with the potentials In_d, Ga_d_GW, Zn, O and H, at 450 eV, in a periodic amorphous cell of about 72 metal atoms, made self-consistent at the one k-point (¼, ¼, ¼). Each run begins with a rough one in PBEsol, which in a charged cell gives a BRMIX warning, as it starts from neutral atoms. Every run is a single point at a structure that r²SCAN relaxed in our DFT code, in a cell that a learned potential had quenched. A defect's structure is a minimum from a search about one site. It needn't be the lowest there, nor its charge the stable one. The cell has one defect for about 100 O, and a uniform background cancels any charge. Its O are matched to the perfect film's by the least movement, which also names any vacant site, and a distance from the defect is from the nearest of that site and its H. r²SCAN and LAK are meta-GGAs, and HSE06 is a screened hybrid. A quadrupole coupling, as NMR sees it, is C_Q = eQV_zz/h, where V_zz is the largest principal value in size of the electric field gradient at the nucleus, with the atoms at rest and no spin. η is that tensor's asymmetry, from 0 to 1, and near 1 the sign of C_Q means little. Q is 2.85783 for ²H, −25.58 for ¹⁷O, 772 for ¹¹⁵In, 107 for ⁷¹Ga and 122 for ⁶⁷Zn, in mb (Pyykkö, Mol. Phys. 116, 1328, 2018), the last good to 8%. The cores are frozen, so their polarisation is left out. The atoms described are any H, any hydroxyl's O, the nearest metal to any H on metal and, where electrons are trapped, the nearby metal or pair of metals whose spheres gain most s electrons in r²SCAN. Beside an H, those must also match the metals that hold the electrons in our DFT code. If that leaves no O or no metal, the most changed one is added, which is that within 4 Å whose 1s level the defect moves most, up or down. In, Ga and Zn count as bonded to O within 2.65, 2.35 and 2.5 Å, and to H within 2.45, 2.2 and 2.25, and H to O within 1.3.", "film's_making": "The film is modelled by 6 cubic, periodic and stoichiometric cells of 150 atoms, with no surface and no hydrogen of their own. A learned potential cooled each from a melt, at 30 K/ps from 1,900 to 700 K, at no pressure. Most compositions were cooled more slowly, but those like this one then tend to crystallise. 2 more of this film's cells were dropped for beginning to crystallise. r²SCAN relaxed the cells to zero pressure, though a cube keeps a shear stress of about 1 GPa, and aged them: it put a vacancy (neutral, and +2) or a proton at each O, or a hydride beside each metal atom, relaxed, undid that and relaxed again, and kept any form that was over 0.04 eV lower with no O–O or metal–metal bond. A wider search can still find lower ones. A sputtered or ALD film isn't made so, and its structure may differ.", "known_errors": "Against PySCF's r²SCAN with all electrons in 11 small molecules, the gradients at In, Ga and Zn were on average 10 to 12% too small with the usual potentials, and 2 to 4% with semicore ones, which free the next s and p shells. With either they were about 4% too small at O, and 3% too large at H. In four cells of amorphous InGaZnO₄, semicore potentials raised In's by 10%, Ga's by 9% and Zn's by 4%. No value here is corrected for that. In five defects' cells with the usual potentials, a cutoff of 600 eV or four k-points moved an element's in r²SCAN by under 1% on average. No larger cell was tried, and no second code has repeated a film.", "lab_check": "Against seven measured couplings of Zn, Ga and O in crystalline oxides and hydroxides, r²SCAN's median miss was 20%, which misses our bar of 15%, LAK's 20% and HSE06's 18%. r²SCAN's were 20 to 26% too small at three Ga, 43% at the one Zn, and up to 17% too large at three O. With semicore potentials, which we tried afterwards, its median miss was 18%. We found none at In or H, or in a film.", "series": "Quadrupole couplings: oxygen vacancies in amorphous In–Zn oxide (In:Zn = 1:5)", "cell": {"name": "cell 3, site 78", "atoms_with_no_defect": "In12 Zn60 O78", "side_Å": 12.24, "film's_density_g/cm³": 5.92}, "charge": "+2", "metals_about_the_vacant_site_in_the_perfect_film": "In3Zn", "atoms_within_4_Å_of_the_defect_or_described_below,_by_their_numbers_in_this_cell,_xyz_in_Å": "the vacant site: 0.00 0.00 0.00; O 82: 0.66 0.88 -2.04; In 1: 0.58 2.23 -0.42; In 0: -0.29 0.18 2.33; O 120: 1.03 1.59 1.46; In 7: -1.30 0.15 -2.37; Zn 13: 2.63 -0.76 0.35; O 87: 1.68 -1.02 2.00; O 88: -2.48 0.52 1.88; Zn 29: -1.62 -2.64 -0.75; O 131: -1.16 -1.84 -2.41; O 112: -1.00 -1.75 2.69; O 114: -1.17 3.13 -0.94; O 80: -3.19 0.53 -1.50; Zn 64: 2.66 0.53 -2.41; Zn 54: -3.62 -0.03 0.39; O 132: 3.55 0.57 -0.64; O 77: -3.09 -1.98 0.28; O 96: 2.81 -2.35 -0.86; O 84: -0.22 -3.77 0.06; Zn 55: 0.65 -2.77 2.75", "nuclei": [{"nucleus": "¹⁷O of atom 82", "is": "the most changed O within 4 Å", "neighbours_(and_how_many_O_each_metal_has)": "Zn at 2.07 Å (4 O), In at 2.11 Å (4 O), In at 2.12 Å (4 O), Zn at 2.23 Å (4 O)", "from_the_defect_Å": 2.32, "in_the_perfect_film": "Zn at 1.97 Å (4 O), Zn at 2.01 Å (4 O), In at 2.11 Å (5 O), In at 2.22 Å (5 O)", "moved_from_there_Å": 0.38, "in_the_perfect_film_in_r²SCAN": {"C_Q_MHz": 3.21, "η": 0.46}, "C_Q_MHz": {"r²SCAN": 4.62, "LAK": 4.29, "HSE06": 4.84}, "η": {"r²SCAN": 0.27, "LAK": 0.29, "HSE06": 0.25}}, {"nucleus": "⁶⁷Zn of atom 13", "is": "the most changed metal within 4 Å", "neighbours": "O at 1.90, 1.91 and 2.00 Å; nearest metal Zn at 3.03 Å", "from_the_defect_Å": 2.76, "in_the_perfect_film": "O at 1.98, 2.02, 2.02 and 2.19 Å; nearest metal Zn at 3.00 Å", "moved_from_there_Å": 0.6, "in_the_perfect_film_in_r²SCAN": {"C_Q_MHz": -17.3, "η": 0.86}, "C_Q_MHz": {"r²SCAN": 47.8, "LAK": 48.9, "HSE06": 48.5}, "η": {"r²SCAN": 0.47, "LAK": 0.46, "HSE06": 0.52}}], "other_atoms_within_4_Å": {"columns": "the atom (and its neighbours), its distance from the defect in Å, C_Q in MHz in the perfect film in r²SCAN, the same here in r²SCAN, LAK and HSE06, and η here in r²SCAN", "rows": ["In 1 (4 O, was 5 O) 2.35 148 -182 -181 -195 0.39", "In 0 (5 O, was 6 O) 2.35 170 -236 -234 -251 0.47", "O 120 (In2Zn, was In3Zn) 2.39 3.18 6.60 6.24 6.85 0.11", "In 7 (4 O, was 5 O) 2.71 -183 211 208 225 0.76", "O 87 (InZn3) 2.80 2.93 4.48 4.43 4.55 0.28", "O 88 (In3Zn) 3.15 1.79 -2.47 -2.37 -2.55 0.77", "Zn 29 (4 O) 3.19 21.9 24.2 24.8 24.5 0.32", "O 131 (InZn2) 3.25 4.26 4.68 4.27 4.90 0.29", "O 112 (InZn2, was InZn3) 3.37 -2.26 3.02 2.77 3.18 0.50", "O 114 (InZn3) 3.47 -2.32 -2.73 -2.53 -2.98 0.41", "O 80 (InZn3) 3.56 1.33 -2.45 -2.33 -2.65 0.98", "Zn 64 (4 O) 3.63 4.9 -10.6 -10.9 -11.0 0.95", "Zn 54 (4 O) 3.64 10.6 -11.7 11.9 -12.1 1.00", "O 132 (Zn4) 3.65 -2.28 -2.20 -2.09 -2.29 0.94", "O 77 (Zn4) 3.68 -2.62 -1.99 -1.92 -2.04 0.34", "O 96 (InZn3) 3.76 -2.15 2.88 2.74 2.98 0.59", "O 84 (Zn4) 3.78 1.13 1.34 1.28 1.34 0.58", "Zn 55 (4 O) 3.96 39.1 42.0 42.7 42.5 0.65"]}, "run_times": ["r²SCAN ground state, with core levels and field gradients, in VASP, 2 runs (149 to 150 atoms): 358 to 383 s each on 16 vCPUs (AMD EPYC, Intel Xeon).", "LAK ground state, with core levels and field gradients, in VASP (149 atoms): 447 s on 16 vCPUs (AMD EPYC).", "HSE06 ground state, with core levels and field gradients, in VASP (149 atoms): 2,131 s on 16 vCPUs (AMD EPYC)."]}